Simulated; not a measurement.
{"formula": "CsNaTcI6", "space_group": "P312", "property": "refractive index and optical absorption", "method": {"name": "r²SCAN+rVV10 by independent particles, moved to HSE06's gap, without excitons, local fields, phonons or spin–orbit coupling", "program": "dft", "known_error": "We have no test on magnets, and in our tests on 54 other crystals with direct gaps over 1.2 eV, it missed the refractive index measured below the gap by 3% on average."}, "notes": ["In a magnet one shift for all transitions is crude, and those within an ion's own shell, which colour many such crystals, are missing. If p, d or f levels of I form a band edge, spin–orbit coupling mixes them, which can brighten a weak or forbidden transition, though not one that parity forbids.", "Spin–orbit coupling, which is left out, may change the gap and this spectrum.", "The onsets share the error of HSE06's gap. In our one test on a magnet of a 4d or 5d metal HSE06's gap was about 2 eV wider than the measured one, and in 44 magnetic insulators of 3d metals it missed by 0.7 eV on average.", "The remaining notes are on the crystal's structure and ground state.", "Without a U, the gap in r²SCAN+rVV10 of a compound with moments on an open d shell can be several times too narrow.", "With spin–orbit coupling a gap in r²SCAN+rVV10 is usually too narrow, so it needn't be nearer the real one than the gap without.", "r²SCAN+rVV10 can choose the wrong magnetic order, or give one to a crystal that really has none."], "caution": "Some of these results are doubtful; see the notes after them.", "values": {"refractive_index_at_long_wavelengths": 2.08, "electronic_permittivity": 4.33, "refractive_index_at_589_nm": 2.45, "refractive_index_at_589_nm_by_polarisation": {"across c": 2.5, "along c": 2.33}, "birefringence_at_long_wavelengths": 0.035, "birefringence_at_589_nm": 0.19, "abbe_number": null, "onset_of_direct_absorption_at_1_per_μm_eV": 2.26, "onset_above_band_gap_eV": 0.04, "onset_of_direct_absorption_at_10_per_μm_eV": 2.34, "direct_absorption_at_589_nm_per_μm": 0, "efficiency_of_an_ideal_solar_cell_0.5_μm_thick_by_direct_absorption_percent": 17.3}, "structure": {"cell": {"a": 7.645, "c": 8.29}, "sites": [["Cs", "1a", 0, 0, 0], ["Na", "1d", "1/3", "2/3", 0.5], ["Tc", "1f", "2/3", "1/3", 0.5], ["I", "6l", 0.3809, 0.0369, 0.6937]], "relaxed_in": "r²SCAN+rVV10", "starting_structure": "a calculated one from the Alexandria database"}, "ground_state": {"method": "r²SCAN+rVV10", "program": "dft", "energy_above_hull_meV_per_atom": 101, "magnetic_order": "antiferromagnetic"}, "notes_on_the_results": {"notes": ["Every transition is moved up by 0.74 eV, which makes the least direct gap 2.22 eV, as in HSE06. That is also its band gap, to within 0.02 eV.", "The transition across r²SCAN+rVV10's least direct gap is weak: its Kane energy 2|p|²/m is 0.01 eV, as a mean over polarisations (0.01 across c and 0.00 along c). The first transition at that point whose mean Kane energy is 1 eV or more lies 2.78 eV higher.", "The polarisations' onsets lie close together: their spread, from where one reaches 1 per μm to where all do, is 0.04 eV.", "Up to 9 eV, the mean ε₂, smoothed by 0.1 eV, has 6 peaks, of which the lowest in energy and the most prominent are 2.7 at 2.5 eV, 4.8 at 3.0 eV, 4.1 at 5.0 eV and 3.4 at 5.6 eV.", "The mean index rises by 0.0493 from 656 to 486 nm, for an Abbe number of 29.4, which doesn't count, since the crystal absorbs at or near those wavelengths.", "Sunlight (AM1.5G) offers 10.4 mA/cm² above the band gap of 2.21 eV, of which a film 500 nm thick on a mirror, with no reflection at its front, absorbs 9.8. With only the radiative loss of a perfect absorber with that gap, a film's efficiency would be 17.3%.", "The order of its spins splits polarisations that the given structure makes alike, so the spread of the onsets is unsure, and the birefringence may owe something to that order.", "The remaining notes are on the crystal's structure and ground state.", "The ground state's band edges weren't searched for again with spin–orbit coupling, so its gap with that may be too wide."]}, "run_times": {"this_property": ["HSE06 single point with band energies (18 atoms, 12 k-points, bands at 4 k-points, spin-polarised): 3.5 min on 32 vCPUs (Intel Xeon).", "r²SCAN+rVV10 single point with independent-particle optics (18 atoms, 96 k-points, 282 bands, k·p interpolation between the k-points, spin-polarised): 10 min on 16 vCPUs (Intel Xeon).", "r²SCAN+rVV10 single point with independent-particle optics (18 atoms, 96 k-points, 1 k-point for the optics, 44 empty bands, spin-polarised): 4.0 min on 16 vCPUs (Intel Xeon).", "Together these used 5.6 vCPU-hours."]}}